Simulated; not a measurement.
{"formula": "Li2O2", "space_group": "Immm", "property": "large polarons", "method": {"name": "r²SCAN, by Fröhlich's model and Feynman's solution of it, from the band masses, the Born charges and the vibrations at Γ", "program": "dft", "known_error": "In our tests on six simple semiconductors and halides, the electrons' coupling lay within 20% of the value that follows from measurements in five (listed by Devreese, arXiv:cond-mat/0004497) and was half of it in CuCl (whose measured phonon we took from memory), and holes, edges of d or f bands and compounds of Pb, Bi or Po weren't tested."}, "notes": ["Masses are in electron masses, at the polar phonons' energy from each band edge, and α is the Fröhlich coupling. The model leaves out short-range forces, which can trap a carrier whatever its α.", "Here k is in the reciprocal vectors of the cell that is given.", "The remaining notes are on the crystal's structure and ground state.", "The gap in r²SCAN is typically 20 to 30% too narrow, by our tests."], "caution": "Some of these results are doubtful; see the notes after them.", "values": {"electron_frohlich_coupling": null, "electron_polaron_binding_meV": null, "electron_polaron_mass_m_e": null, "hole_frohlich_coupling": null, "hole_polaron_binding_meV": null, "hole_polaron_mass_m_e": null, "mean_longitudinal_polar_phonon_meV": null}, "structure": {"cell": {"a": 3.053, "b": 4.148, "c": 5.325}, "sites": [["Li", "4i", 0, 0, 0.2821], ["O", "4g", 0, 0.3184, 0]], "relaxed_in": "r²SCAN", "starting_structure": "a guess, made by putting other elements into another crystal's structure, and relaxing or resizing it with learned potentials"}, "ground_state": {"method": "r²SCAN", "program": "dft", "energy_above_hull_meV_per_atom": 51, "magnetic_order": "none"}, "notes_on_the_results": {"notes": ["A vibration at Γ is imaginary, at 104i cm⁻¹, so the crystal would distort. That vibration's kinetic energy is 100% O.", "ε∞ is 2.61. What follows is for the undistorted crystal, and leaves out any vibration that stays imaginary with the long wave's own field. By the others, 1/ε∞ − 1/ε₀, as a mean over directions, is 0.256. The longitudinal polar modes that screen most lie between 68 and 84 meV. Of all this, only ε∞ counts as a value.", "Electrons, at a point near k = (0, 0.5, 0): the conductivity mass is 0.74, and α uses ⟨√m⟩² = 1.1. Summed over the polar modes, α is 3.62, and with a mean phonon of 77 meV the length √(ħ/2mω) is 6.8 Å. The polaron is bound by 293 meV, and its mass is 2.8. With the band's anisotropy, the coupling is taken to add to the polaron's mass as α = 4.95 would in a round band. By direction and band, the masses run from about 0.31 to 5.2 or more, so one mass stands for them only roughly. None of these numbers for the electrons counts as a value, since the crystal would distort.", "Holes, at the zone-boundary point k = (0, 0, 1): the conductivity mass is 2.0, and α uses ⟨√m⟩² = 2.3. Summed over the polar modes, α is 5.14, and with a mean phonon of 76 meV the length √(ħ/2mω) is 4.7 Å. The polaron is bound by 422 meV, and its mass is 19. With the band's anisotropy, the coupling is taken to add to the polaron's mass as α = 6.50 would in a round band. By direction and band, the masses run from about 0.94 to 6.2 or more, so one mass stands for them only roughly. The polaron's mass is unsure, since at so strong a coupling it rises steeply with any error in α, and the carrier may trap itself. None of these numbers for the holes counts as a value, since the crystal would distort.", "The remaining notes are on the crystal's structure and ground state.", "The crystal lies 51 meV per atom above another structure of this formula, one from the Materials Project in space group P6_3/mmc."]}, "run_times": {"this_property": ["r²SCAN DFPT Γ-point phonons, permittivity and Born charges with their ground state (4 atoms, 288 k-points, further k-points of its own for the field's response): 21 s on 4 vCPUs (Intel Xeon).", "r²SCAN single point with band energies, 2 runs (4 atoms, 288 k-points): 5 s (bands at 98 k-points) and 5 s (bands at 56 k-points) on 4 vCPUs (Intel Xeon).", "Together these used 2.1 vCPU-minutes."]}}